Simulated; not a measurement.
{"formula": "Li5CrBr4Cl4", "space_group": "Cmmm", "property": "relaxed structure and formation energy", "method": {"name": "r²SCAN+U (U = 1 eV on Cr)", "program": "dft", "known_error": "On oxides and halides with a U in our tests, it missed measured formation enthalpies by 0.03 eV per atom and volumes by 1% on average. Its competing phases and elements may have used any of our builds. Put on one zero, their energies agreed within 0.13 meV per atom in nine of ten, but about one magnetic run in fifty ended in another state."}, "notes": ["A learned potential took the relaxation's first steps, and DFT finished it. No distortion of lower symmetry was looked for, except any that an order of spins or orbitals brings, so the crystal may be unstable against one.", "The hull is built from a list of measured and predicted phases of these elements, in the same method. Most of those were relaxed by a learned potential and then loosely by DFT, which in a few left the potential's cell as it was.", "The energies of the metals with a U, and of O₂, F₂ and Cl₂, each have a shift that is fitted to measured formation enthalpies.", "A label such as Li1 counts that element's sites, in the structure's order.", "The formation energy is relative to bcc Li, Cr's fitted energy, solid Br₂ and Cl₂'s fitted energy.", "Our list of phases has no other structure of this formula, so none was compared.", "Its gap is called direct or indirect in the zone of the magnetic cell, which is twice as large as the crystal's primitive cell and folds its bands.", "In our tests on five chlorides and bromides, the gap in r²SCAN with a U was up to 1.5 eV too narrow.", "r²SCAN+U can choose the wrong magnetic order, or give one to a crystal that really has none."], "values": {"formation_energy_eV_per_atom": -1.699, "energy_above_hull_meV_per_atom": 12, "band_gap_eV": 2.41, "gap_is_direct": true, "least_direct_gap_eV": 2.41, "density_g_per_cm3": 3.12, "volume_Å3_per_atom": 20.83, "magnetic_order": "antiferromagnetic", "kind_of_order_is_decided_in_this_method": true, "net_moment_μB_per_formula_unit": 0.0, "dimensions_of_bonding": 3, "is_polar": false, "nearest_neighbours_Å": {"Cr–Cl": 2.38, "Li–Cl": 2.5, "Cr–Br": 2.52}, "neighbours": {"Li1": "2 Cl at 2.59 Å and 4 Br at 2.66 Å [LiCl₂Br₄ octahedron, angles 86 to 94°]", "Li2": "4 Cl (2 at 2.50 and 2 at 2.74 Å) and 2 Br at 2.70 Å [LiCl₄Br₂ octahedron, angles 79 to 96°]", "Cr": "2 Cl at 2.38 Å and 4 Br at 2.52 Å [CrCl₂Br₄ octahedron]", "Br": "1 Cr at 2.52 Å and 3 Li (1 at 2.66 and 2 at 2.70 Å)", "Cl1": "5 Li (4 at 2.50 and 1 at 2.59 Å)", "Cl2": "1 Cr at 2.38 Å and 4 Li at 2.74 Å"}, "shortest_distances_of_other_pairs_Å": {"Li–Li": 3.39, "Li–Cr": 3.71}, "lowest_mixture_of_other_formulas": [{"formula": "LiCl", "space_group": "Fm-3m", "share_of_atoms": 0.571, "formation_energy_eV_per_atom": -2.059, "structure_is_from": "the Materials Project"}, {"formula": "CrBr3", "space_group": "R-3", "share_of_atoms": 0.286, "formation_energy_eV_per_atom": -1.0, "structure_is_from": "the Materials Project"}, {"formula": "LiBr", "space_group": "P6_3mc", "share_of_atoms": 0.143, "formation_energy_eV_per_atom": -1.743, "structure_is_from": "the Materials Project"}], "energy_above_that_mixture_meV_per_atom": 12}, "structure": {"cell": {"a": 7.316, "b": 10.748, "c": 7.415}, "sites": [["Li", "2a", 0, 0, 0], ["Li", "8m", 0.25, 0.25, 0.2288], ["Cr", "2d", 0, 0, 0.5], ["Br", "8o", 0.2466, 0, 0.263], ["Cl", "4i", 0, 0.241, 0], ["Cl", "4j", 0, 0.2214, 0.5]], "relaxed_in": "r²SCAN+U (U = 1 eV on Cr)", "before_relaxation": {"source": "a calculated one, made by putting other elements into a structure from the Materials Project or the Crystallography Open Database and relaxing it with the learned potential PET-OMat", "space_group": "Cmmm", "cell": {"a": 7.361, "b": 10.824, "c": 7.463}, "sites": [["Li", "2a", 0, 0, 0], ["Li", "8m", 0.25, 0.25, 0.2283], ["Cr", "2d", 0, 0, 0.5], ["Br", "8o", 0.2449, 0, 0.2639], ["Cl", "4i", 0, 0.2407, 0], ["Cl", "4j", 0, 0.2194, 0.5]]}}, "notes_on_the_results": {"notes": ["Through its 4 Br and 2 Cl, Li1 shares edges with 8 Li and 2 Cr. Through its 2 Br and 4 Cl, Li2 shares edges with 6 Li and 2 Cr, and corners with 6 Li (Li–Cl/Br–Li 167 to 176°). Through its 4 Br and 2 Cl, Cr shares edges with 10 Li.", "The LiBr in the mixture lies 7 meV per atom below its usual form, which is in space group Fm-3m (COD 9008664).", "Occupations of the d shells' natural orbitals, out of 1 for each spin, with U = 1 eV on Cr: Cr, majority 0.99 × 3, 0.44, 0.38 and minority 0.26, 0.25, 0.07 × 3."]}, "run_times": {"relaxation_and_ground_state": ["The learned potential PET-OMat, first guess at the structure, which DFT may not use (14 atoms): 7 s on 4 vCPUs (AMD EPYC).", "r²SCAN+U single point, 6 runs (14 atoms): from 9 s (45 k-points, light settings) to 17 s (45 k-points, spin-polarised) on 4 vCPUs (Intel Xeon), summing to 80 s.", "r²SCAN+U single point, 7 runs (spin-polarised): from 7 s (28 atoms, 24 k-points, light settings) to 27 s (28 atoms, 64 k-points) on 16 vCPUs (Intel Xeon), summing to 90 s.", "r²SCAN+U relaxation (14 atoms, 45 k-points, spin-polarised, 4 steps): 6 s on 16 vCPUs (Intel Xeon).", "r²SCAN+U single point with band energies, 2 runs (28 atoms, 64 k-points, spin-polarised): 34 s (bands at 23 k-points) and 44 s (bands at 69 k-points) on 16 vCPUs (Intel Xeon).", "Together these used 52 vCPU-minutes."]}}